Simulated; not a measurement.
{"formula": "C7H5ON", "space_group": "P-1", "property": "orbital make-up of the electronic states", "method": {"name": "r²SCAN+rVV10, with Löwdin's projections of the states", "program": "our DFT code", "known_error": "In our tests on 61 crystals, our DFT code and VASP agreed within 0.05 eV on a centre and 1 point on a share nine times in ten, but another choice of orbitals often changes a share by 10 to 60% of itself, and typically moves a centre by 0.1 eV, or by 0.3 for an early metal's d and 0.7 for a metal's p."}, "notes": ["Our DFT code projects the states on free atoms' orbitals, made orthogonal by Löwdin's method, and our own script averages over energy, so counts and shares are approximate.", "A shell's centre is the mean energy of the middle 80% of its filled states, over all its element's atoms, and its marks are the means around their 10% and 90% points. Its count includes its share of the bonds, so a formally empty shell has one too.", "Energies are from the valence-band top, and states are counted down to −12 eV. A shell may have gaps between its marks, so its centre is a mean and needn't be a level. Weight in a distant band can pull a mark far out, and the centre too.", "The shares of the highest filled and the lowest empty state are means over any states that are degenerate with them. Those within 0.3 eV can differ, since a flatter band nearby can outweigh that state.", "The rest of the states lies in shells that aren't named, such as most elements' outer s, or in no orbital, as between the atoms.", "The remaining notes are on the crystal's structure and ground state.", "In a crystal of molecules, the gap in r²SCAN+rVV10 was typically 35 to 45% narrower than by G₀W₀ in our tests."], "caution": "Some of these results are doubtful; see the notes after them.", "structure": {"cell": {"a": 6.46, "b": 7.08, "c": 7.288, "alpha": 70.53, "beta": 74.62, "gamma": 67.33}, "sites": [["C", "2i", 0.1952, 0.2856, 0.1741], ["C", "2i", 0.1971, 0.1536, 0.3636], ["C", "2i", 0.2388, 0.4749, 0.1275], ["C", "2i", 0.2442, 0.2156, 0.5072], ["C", "2i", 0.2455, 0.0829, 0.7023], ["C", "2i", 0.2857, 0.5357, 0.2722], ["C", "2i", 0.2891, 0.4051, 0.4636], ["H", "2i", 0.1637, 0.2381, 0.0601], ["H", "2i", 0.1709, 0.0027, 0.3984], ["H", "2i", 0.2391, 0.5766, -0.0214], ["H", "2i", 0.3049, 0.8033, 0.0989], ["H", "2i", 0.3235, 0.4514, 0.5768], ["O", "2i", 0.3286, 0.7179, 0.2341], ["N", "2i", 0.2459, 0.9743, 0.861]], "relaxed_in": "r²SCAN+rVV10", "starting_structure": "a measured one from the Crystallography Open Database"}, "values": {"filled_shells": {"C 2p": {"electrons_per_atom": 2.7, "centre_eV": -4.81, "lower_mark_eV": -9.7, "upper_mark_eV": -0.8}, "H 1s": {"electrons_per_atom": 0.6, "centre_eV": -6.06, "lower_mark_eV": -10.1, "upper_mark_eV": -3.2}, "O 2p": {"electrons_per_atom": 4.7, "centre_eV": -4.59, "lower_mark_eV": -9.4, "upper_mark_eV": -1.1}, "N 2p": {"electrons_per_atom": 3.5, "centre_eV": -3.63, "lower_mark_eV": -5.3, "upper_mark_eV": -2.0}}, "shares_within_0.3_eV_of_the_valence_band_top_percent": {"C 2p": 72, "O 2p": 26, "N 2p": 1, "the rest": 1}, "shares_within_0.3_eV_of_the_conduction_band_bottom_percent": {"C 2p": 79, "N 2p": 16, "the rest": 4}, "shares_of_the_highest_filled_state_percent": {"C 2p": 71, "O 2p": 27, "N 2p": 1, "the rest": 1}, "shares_of_the_lowest_empty_state_percent": {"C 2p": 76, "N 2p": 17, "O 2p": 1, "H 1s": 1, "the rest": 5}}, "ground_state": {"method": "r²SCAN+rVV10", "program": "our DFT code", "energy_above_hull_meV_per_atom": 260, "magnetic_order": "none"}, "notes_on_the_results": {"notes": ["What a shell has below the lowest energy that is counted, as in the 2s bands of N, O and F, is left out, so its count can be short. That limit may run through a band here, so the marks and centres of H 1s may depend on it.", "The remaining notes are on the crystal's structure and ground state.", "Its volume ends 7% smaller than in the measured structure from which it began. The calculation leaves out thermal and zero-point expansion."]}, "run_times": {"this_property": ["Our DFT code, r²SCAN+rVV10 single point with density of states (28 atoms, 80 k-points, 720-point k-mesh for the density of states): 46 s on 16 vCPUs (AMD EPYC)."]}}